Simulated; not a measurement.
{"formula": "Ba4Ir6O19", "space_group": "I23", "property": "vacancy", "of": {"defect": "Ir vacancy", "charge": 0}, "method": {"name": "r²SCAN supercell, relaxed in a fixed cell", "program": "dft", "known_error": "In 25 pure metals the vacancy's energy was 0.3 eV from the measured one on average and up to 1.1 eV off; no alloy or metallic compound was checked, and of magnetic compounds only two oxides, whose O vacancies were 0.3 and 0.9 eV too high."}, "notes": ["It is in an antiferromagnetic supercell of 58 atoms that repeats every 8.2 Å.", "In the compound the chemical potential of Ir is at most its element's, and wherever it is lower, the vacancy costs less by as much.", "The values leave out spin–orbit coupling.", "The remaining notes are on the crystal's structure and ground state.", "Without a U, r²SCAN can turn an insulating oxide or halide with moments into a metal.", "The magnetic orders were compared without spin–orbit coupling, which is strong on Ir, and can change which is lowest.", "r²SCAN can give a metal moments that are too large, or that the real one lacks, and can choose the wrong order."], "caution": "The crystal's structure or ground state is in some doubt; see the notes after the results.", "values": {"formation_energy_with_its_atom_put_in_its_element_eV": 4.63, "the_same_with_no_atom_moved_eV": 7.35, "element_as": "fcc Ir (space group Fm-3m)", "change_of_net_moment_muB": 4.4}, "structure": {"cell": {"a": 9.435}, "sites": [["Ba", "8c", 0.1544, 0.1544, 0.1544], ["Ir", "12e", 0.1597, 0.5, 0], ["O", "2a", 0, 0, 0], ["O", "12d", 0.3634, 0, 0], ["O", "24f", 0.0093, 0.2962, 0.6533]], "relaxed_in": "r²SCAN", "starting_structure": "a guess, made by putting other elements into another crystal's structure, and relaxing or resizing it with learned potentials"}, "ground_state": {"method": "r²SCAN", "program": "dft", "energy_above_hull_meV_per_atom": 0, "magnetic_order": "antiferromagnetic"}, "notes_on_the_results": {"notes": ["A magnetic order or a slight distortion makes its Ir atoms unlike, and this is the cheapest that was calculated.", "Relaxing moves the nearest atoms: 6 O by 0.14 to 0.31 Å outwards.", "A learned potential (PET-OMat) gave DFT its first guesses. It also pushed the atoms around this vacancy to look for other minima, and the lowest that it reached in that way led DFT to a higher form. From the undistorted crystal, DFT reached the same energy. Also relaxed: another Ir from its first guess, 0.10 eV higher (its largest move is O's 0.35 Å); a third Ir from its first guess, 0.24 eV higher (its largest move is O's 0.32 Å); a fourth Ir from its first guess, 0.30 eV higher (its largest move is O's 0.34 Å); Ir from a pushed guess, 0.48 eV higher; another Ir from a pushed guess, 0.58 eV higher; a third Ir from a pushed guess, 0.66 eV higher; a fourth Ir from a pushed guess, 0.69 eV higher. Part of that comparison is only on the relaxation's coarser k-points.", "The remaining notes are on the crystal's structure and ground state.", "Spin–orbit coupling takes the ground state's density of states at the Fermi level from 0.28 to 0.46 per eV per atom.", "By the formula's charges, its Ir has four 5d electrons, and in an octahedron spin–orbit coupling usually leaves such an ion with no moment (J = 0). So the real crystal may well have no moments on Ir, and no order of them. In our tests K₂OsBr₆ and Ba₂YIrO₆ kept their moments even with the coupling, though both are really non-magnetic (Warzanowski et al., doi:10.1103/PhysRevB.108.125120, 2023; and Hammerath et al., arXiv:1707.06027, 2017).", "Spin–orbit coupling takes the ground state's largest spin moment from 0.44 to 0.22 μB."]}, "run_times": {"this_property": ["The learned potential PET-OMat, relaxations of a supercell with a vacancy (57 atoms, 4 defect positions): 2.2 min on 16 vCPUs (AMD EPYC).", "r²SCAN relaxation in a fixed cell, 13 runs (18 k-points, spin-polarised): from 58 s (58 atoms, 6 steps) to 4.1 min (57 atoms, 16 steps) on 16 vCPUs, summing to 31 min.", "r²SCAN single point, 8 runs (spin-polarised): from 42 s (58 atoms, 18 k-points) to 6.7 min (57 atoms, 180 k-points) on 16 vCPUs, summing to 22 min.", "Together these used 15 vCPU-hours.", "Its runs, timed or not, include those on the perfect crystal, but not any shared ones behind its element's energy."]}}